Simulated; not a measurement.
{"formula": "YCuGa6", "space_group": "P4/mmm", "property": "orbital make-up of the electronic states", "method": {"name": "r²SCAN, with Löwdin's projections of the states", "program": "our DFT code", "known_error": "In our tests on 61 crystals, our DFT code and VASP agreed within 0.05 eV on a centre and 1 point on a share nine times in ten, but another choice of orbitals often changes a share by 10 to 60% of itself, and typically moves a centre by 0.1 eV, or by 0.3 for an early metal's d and 0.7 for a metal's p."}, "notes": ["Our DFT code projects the states on free atoms' orbitals, made orthogonal by Löwdin's method, and our own script averages over energy, so counts and shares are approximate.", "A shell's centre is the mean energy of the middle 80% of its filled states, over all its element's atoms, and its marks are the means around their 10% and 90% points. Its count includes its share of the bonds, so a formally empty shell has one too.", "Energies are from the Fermi level, and states are counted down to −12 eV, or −17 for Y 4d, Ga 4s and Ga 4p. A shell may have gaps between its marks, so its centre is a mean and needn't be a level. Weight in a distant band can pull a mark far out, and the centre too.", "Densities of states are of both spins, and are converged to about 5%, except beside narrow peaks and in dips. Those at the Fermi level are averaged over about 0.1 eV, so beside a steep edge they take in its tail.", "The rest of the states lies in shells that aren't named, such as most elements' outer s, or in no orbital, as between the atoms. Most metals' empty p shells aren't projected on, so their neighbours' counts and shares take in part of that weight.", "The d shell of Y is wide enough to take in part of the neighbours' states, so its weight in the filled states and at the Fermi level can be too high."], "values": {"filled_shells": {"Y 4d": {"electrons_per_atom": 2.0, "centre_eV": -2.9, "lower_mark_eV": -7.8, "upper_mark_eV": -0.6}, "Cu 3d": {"electrons_per_atom": 9.7, "centre_eV": -4.13, "lower_mark_eV": -5.0, "upper_mark_eV": -3.1}, "Ga 4s": {"electrons_per_atom": 1.0, "centre_eV": -7.26, "lower_mark_eV": -10.8, "upper_mark_eV": -2.3}, "Ga 4p": {"electrons_per_atom": 2.2, "centre_eV": -4.21, "lower_mark_eV": -9.1, "upper_mark_eV": -1.2}}, "states_at_the_fermi_level_per_eV_per_atom": 0.17, "mean_states_per_eV_per_atom_in_ranges_from_the_fermi_level": {"−1.5 to 0 eV": 0.25, "−0.3 to 0 eV": 0.19, "0 to 0.3 eV": 0.16, "0 to 1.5 eV": 0.41}, "shares_at_the_fermi_level_percent": {"Ga 4p": 53, "Ga 4s": 22, "Y 4d": 17, "Cu 3d": 2, "the rest": 6}, "states_at_the_fermi_level_per_eV_per_atom_of_its_element": {"Y 4d": 0.23, "Cu 3d": 0.026, "Ga 4s": 0.049, "Ga 4p": 0.12}}, "structure": {"cell": {"a": 4.346, "c": 7.551}, "sites": [["Y", "1a", 0, 0, 0], ["Cu", "1b", 0, 0, 0.5], ["Ga", "2h", 0.5, 0.5, 0.1567], ["Ga", "4i", 0, 0.5, 0.3302]], "relaxed_in": "r²SCAN", "starting_structure": "a calculated one from the Alexandria database"}, "ground_state": {"method": "r²SCAN", "program": "our DFT code", "energy_above_hull_meV_per_atom": 23, "magnetic_order": "none"}, "notes_on_the_results": {"notes": ["Within 1.5 eV of the Fermi level the density of states, per eV and atom and averaged over about 0.1 eV, is highest (0.63) at +1.25 eV. Within 1.5 eV of the Fermi level it is lowest (0.14) at +0.05 eV."]}, "run_times": {"this_property": ["Our DFT code, r²SCAN single point with density of states (8 atoms, 320 k-points, 2,025-point k-mesh for the density of states): 11 s on 16 vCPUs (AMD EPYC)."]}}